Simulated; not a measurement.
{"step": "Si• + H₂O → Si–OH + H", "site": "a dangling bond on Si, backed by three Si", "place": "0.8 Å into the Si₀.₇₅Ge₀.₂₅ from interface 2, strained Si₀.₇₅Ge₀.₂₅(001) under SiO₂", "stack": "SiO₂ on strained Si₀.₇₅Ge₀.₂₅(001)", "series": ["a molecule that passivates one dangling bond and frees an H atom (at H110, a dangling bond on Si, backed by three Si) in a stack of SiO₂ on strained Si₀.₇₅Ge₀.₂₅(001), by the molecule", "the step X• + H₂O → X–OH + H (X is the site's own atom), at the dangling bonds in a stack of SiO₂ on strained Si₀.₇₅Ge₀.₂₅(001)", "X• + H₂O → X–OH + H (X is the site's own atom), at the dangling bond that H110 leaves in a stack of SiO₂ on Si(001) (model 3), and in stacks of the same bonding, by the channel's share of Ge"], "model": "The clean cell has 208 atoms and is 10.9 × 10.9 Å in the plane. It repeats 18 Å of Si₀.₇₅Ge₀.₂₅ and 12 Å of amorphous SiO₂, with no vacuum. In the plane the Si₀.₇₅Ge₀.₂₅ has r²SCAN's lattice constant of Si (a = 5.444 Å). The alloy is ordered, but its atoms that bond to the film's anions are all Si, and so are those that bear H. Its band edges are those of a 16-atom cell of another order, which in r²SCAN lay within 0.06 eV (about 10% of the gap) of the mean of six random 64-atom ones. The film is one small, fully bonded network of about 2.2 g/cm³, which stands in for the glass. The channel's atoms with one, two and three bonds to O number 2, 5 and 2 at interface 1, and 2, 5 and 0 at interface 2. The cell has the bonds of a model of SiO₂ on Si(001). That is one of 48 networks that were annealed by switching bonds under a model of springs, with six H atoms on chosen sorts of site. The learned potential PET-MAD relaxed the lowest, and r²SCAN chose among eight for a low energy, a clean gap, a small field in the channel and a usual density. The cell was aged until 47 anneals and pushes with PET-MAD proposed nothing that r²SCAN put 0.01 eV lower. r²SCAN then relaxed its atoms and its period. A real interface has many local structures, and this is only one. The disorder of so small a cell leaves a built-in field of about 0.5 V/nm in the film, in HSE06, which shifts its levels with depth. The alloy's order has two planes of pure Si and two of half Ge in turn, which a trend with depth will follow. The three planes beside interface 2 have no Ge.", "method": "Plane-wave PAW DFT in our DFT code, with waves that fade out about a cutoff of 510 eV and end at 561, the one k-point (¼, ¼, ¼) and 0.01 eV of Gaussian smearing. A model of springs sketched routes for this step, with its possible partners and the sides from which they meet. PET-MAD and another learned potential followed those, and proposed 6 routes. The meta-GGA r²SCAN took a single point at each one's top, and relaxed the ends of each, with all atoms free in a fixed lattice. It ran a climbing-image nudged elastic band of five inner images on 3 of them, and the one with about the lowest top is given, with a preference for the named bonds and for low ends. The screened hybrid HSE06 then relaxed that route's ends and band again. The values in the double range-separated hybrid HISS and the long-range corrected hybrid LC-ωPBE are single points on HSE06's structures. The values in r²SCAN+rVV10 and the GGA RPBE are single points on r²SCAN's structures. The periodic images of each stage's fitted dipole are removed by this study's own model of layered dielectrics. Every functional's start, top and end were solved with a search for lower electronic states. This is one step at one site of one model, and another mechanism can be lower. The energies have no vibrations, tunnelling or temperature.", "known_errors": "Against 10 measured activation energies of H₂'s reaction with dangling bonds and of the H's loss, with zero-point terms, HSE06 was 0.35 eV off on average (16% of their size). That missed our marks, but beat predicting no change between like cases. The others' mean misses were: HISS 0.36 eV (17%), r²SCAN 0.39 eV (18%). At the Si and Ge of a channel, its barriers counted from H₂ in the gas were on average 0.33 eV too low (21%), and its energies to free an H atom 0.48 eV too high (18%). Some of the measured barriers count from H₂ dissolved in the oxide, which could move that first error by 0.1 eV (6%) either way. Those are all in Si, SiGe, SiC or SiO₂, and no other material's, passivant's or step's energy was checked. In 162 cases drawn at random, a wider search from another seed found a top over 0.1 eV lower in r²SCAN for 11, by up to 1.05 eV (65% of its barrier). In 124 cases, VASP's r²SCAN barrier on the same structures differed by 0.01 eV on average (0.9%). A site alone was relaxed once from the clean stack's structure, with no search for lower forms. ", "notes": ["In HSE06 and r²SCAN the step between the relaxed ends differs from its name, as Si7–O209 is bonded at both ends.", "In HSE06 and r²SCAN the H that is given off ends bonded to Si7 and Si15, and not as a free atom.", "In r²SCAN another route's start, with the reactants placed otherwise, lies 0.08 eV under this one's, so the barrier from there is that much higher."], "conventions": "The reaction energy is the end's less the start's. Each is this route's own local minimum, with the reactants or the products side by side, and their lowest form can lie well under it. Atoms keep their numbers in the clean stack, but for added ones and the site's own H, which follow those, and z runs across the layers. Each near atom is given in one periodic image, so a bond may cross the cell's edge. An IAO charge is an atom's charge in our DFT code's intrinsic atomic orbitals.", "bonds_in_HSE06": {"broken": ["Si7–Si15", "O209–H211"], "formed": ["Si7–H211", "Si15–H211"]}, "barrier_eV": {"HSE06": 0.98, "HISS": 1.05, "LC-ωPBE": 0.91, "r²SCAN": 0.87, "r²SCAN+rVV10": 0.88, "RPBE": 0.91}, "reverse_barrier_eV": {"HSE06": 0.92, "HISS": 1.09, "LC-ωPBE": 1.04, "r²SCAN": 0.95, "r²SCAN+rVV10": 0.93, "RPBE": 0.8}, "reaction_energy_eV": {"HSE06": 0.06, "HISS": -0.05, "LC-ωPBE": -0.13, "r²SCAN": -0.08, "r²SCAN+rVV10": -0.05, "RPBE": 0.11}, "eV over the neutral dangling bond alone and H₂O in the gas": {"start": {"HSE06": 0.07, "HISS": 0.13, "LC-ωPBE": 0.36, "r²SCAN": -0.09, "r²SCAN+rVV10": -0.3, "RPBE": 0.41}, "top": {"HSE06": 1.05, "HISS": 1.17, "LC-ωPBE": 1.27, "r²SCAN": 0.78, "r²SCAN+rVV10": 0.58, "RPBE": 1.32}, "end": {"HSE06": 0.13, "HISS": 0.08, "LC-ωPBE": 0.23, "r²SCAN": -0.17, "r²SCAN+rVV10": -0.35, "RPBE": 0.52}}, "agreement_of_the_functionals": {"spread_of_the_barrier": "0.18 eV, or 18% of HSE06's barrier", "all_give_the_reaction_energy_one_sign": false}, "paths": {"HSE06": {"distance_along_it_angstrom": [0.0, 0.75, 1.49, 2.09, 2.71, 3.48, 4.11], "uncorrected_energy_eV": [0.0, 0.05, 0.27, 0.96, 0.33, 0.1, 0.04], "lengths_angstrom": {"Si7–Si15": [2.33, 2.34, 2.37, 2.45, 2.62, 2.93, 3.07], "Si7–O209": [1.94, 1.94, 1.93, 1.76, 1.66, 1.65, 1.65], "Si7–H211": [2.58, 2.49, 2.25, 1.97, 2.04, 1.92, 1.78], "Si15–H211": [3.37, 3.0, 2.44, 1.82, 1.52, 1.51, 1.53], "O209–H211": [0.97, 0.97, 0.98, 1.32, 2.04, 2.2, 2.33]}}, "r²SCAN": {"distance_along_it_angstrom": [0.0, 1.2, 1.99, 2.82, 4.06, 5.41, 6.73], "uncorrected_energy_eV": [0.0, 0.02, 0.02, 0.05, 0.85, 0.03, -0.09], "lengths_angstrom": {"Si7–Si15": [2.33, 2.33, 2.33, 2.34, 2.44, 2.54, 3.12], "Si7–O209": [1.95, 1.97, 1.98, 1.95, 1.77, 1.65, 1.65], "Si7–H211": [2.59, 2.55, 2.56, 2.51, 1.99, 2.2, 1.68], "Si15–H211": [3.38, 3.45, 3.29, 3.03, 1.84, 1.53, 1.58], "O209–H211": [0.97, 0.98, 0.97, 0.98, 1.32, 2.36, 2.38]}}}, "hydrogen's_vibrations_in_r²SCAN": {"moving_atoms_with_all_others_held": ["H211"], "harmonic_modes_per_cm": {"start": [473, 1144, 3487], "top": ["1253i", 789, 1001], "end": [491, 787, 1703]}, "zero_point_energy_to_add_eV": {"barrier": {"H": -0.205, "D": -0.145}, "reverse_barrier": {"H": -0.074, "D": -0.052}, "reaction_energy": {"H": -0.132, "D": -0.093}}}, "rates": {"about": "Estimates as (kT/h) exp(−barrier/kT), with any zero-point term above, and with no entropy or tunnelling. They are for atoms that already lie as at that end, so the supply of a reactant isn't in them. A barrier under 0.15 eV has none, nor has a path with no top between its ends, or an end that is held or that lies over a dip. The isotope ratio is from the harmonic partition functions of the modes above. An error of 0.1 eV is a factor of 18 at 125 °C, and of 6 at 400 °C.", "forward at 125 °C": {"log10_per_second": {"HSE06": 3.1, "HISS": 2.2, "LC-ωPBE": 4.0, "r²SCAN": 4.5, "r²SCAN+rVV10": 4.4, "RPBE": 4.0}, "spread_in_decades": 2.3, "rate_over_that_with_D_for_every_moving_H": 6.1}, "forward at 400 °C": {"log10_per_second": {"HSE06": 7.3, "HISS": 6.8, "LC-ωPBE": 7.9, "r²SCAN": 8.2, "r²SCAN+rVV10": 8.1, "RPBE": 7.9}, "spread_in_decades": 1.4, "rate_over_that_with_D_for_every_moving_H": 3.0}, "reverse at 125 °C": {"log10_per_second": {"HSE06": 2.2, "HISS": 0.1, "LC-ωPBE": 0.7, "r²SCAN": 1.8, "r²SCAN+rVV10": 2.1, "RPBE": 3.7}, "spread_in_decades": 3.6, "rate_over_that_with_D_for_every_moving_H": 2.1}, "reverse at 400 °C": {"log10_per_second": {"HSE06": 6.8, "HISS": 5.5, "LC-ωPBE": 5.9, "r²SCAN": 6.6, "r²SCAN+rVV10": 6.7, "RPBE": 7.7}, "spread_in_decades": 2.2, "rate_over_that_with_D_for_every_moving_H": 1.7}}, "electrons_in_HSE06": {"gap of Si₀.₇₅Ge₀.₂₅, eV": 0.91, "start": {"iao_charges": {"O209": -0.65, "H210": 0.43, "H211": 0.42, "Si7": 0.26}, "hirshfeld_spins": {"Si7": 0.16, "Si8": 0.07, "Si16": 0.04, "Si15": 0.04}, "localised orbitals over the valence edge of Si₀.₇₅Ge₀.₂₅": [{"eV": 0.81, "spin": "up", "filling": 1.0, "largest_shares": {"Si7": 0.15, "Si8": 0.06, "Si15": 0.04, "Si16": 0.04}}]}, "top": {"iao_charges": {"O209": -0.72, "H210": 0.41, "H211": 0.21, "Si7": 0.38}, "hirshfeld_spins": {"Si7": 0.2, "Si4": 0.08, "Si15": 0.07, "H211": 0.07}, "localised orbitals over the valence edge of Si₀.₇₅Ge₀.₂₅": [{"eV": 0.43, "spin": "up", "filling": 1.0, "largest_shares": {"Si7": 0.18, "H211": 0.09, "Si4": 0.08, "Si15": 0.06}}]}, "end": {"iao_charges": {"O209": -0.81, "H210": 0.41, "H211": -0.1, "Si7": 0.56}, "hirshfeld_spins": {"Si7": 0.27, "Si15": 0.08, "Si8": 0.06, "Si16": 0.05}, "localised orbitals over the valence edge of Si₀.₇₅Ge₀.₂₅": [{"eV": 0.59, "spin": "up", "filling": 1.0, "largest_shares": {"Si7": 0.22, "H211": 0.07, "Si8": 0.06, "Si15": 0.06}}]}}, "ends_in_HSE06": {"start": [{"atom": "O209", "bonds_angstrom": {"H211": 0.971, "H210": 0.98, "Si7": 1.942}, "bond_angles_degrees": [108.8, 109.0, 120.9]}, {"atom": "H210", "bonds_angstrom": {"O209": 0.98}}, {"atom": "H211", "bonds_angstrom": {"O209": 0.971}}, {"atom": "Si7", "bonds_angstrom": {"O209": 1.942, "Si15": 2.332, "Si16": 2.339, "Si8": 2.359}, "bond_angles_degrees": [89.5, 105.0, 112.7, 113.2, 114.5, 119.9]}], "end": [{"atom": "O209", "bonds_angstrom": {"H210": 0.962, "Si7": 1.646}, "bond_angles_degrees": [113.9]}, {"atom": "H210", "bonds_angstrom": {"O209": 0.962}}, {"atom": "H211", "bonds_angstrom": {"Si15": 1.535, "Si7": 1.783}, "bond_angles_degrees": [135.7]}, {"atom": "Si7", "bonds_angstrom": {"O209": 1.646, "H211": 1.783, "Si16": 2.315, "Si8": 2.325}, "bond_angles_degrees": [85.3, 88.2, 105.9, 118.2, 124.3, 130.1]}]}, "near_atoms_in_HSE06_angstrom": {"start": {"H211": [0.48, -0.14, -1.47], "O209": [1.37, -0.29, -1.11], "Si15": [-0.35, 0.31, 1.76], "H210": [1.98, 0.38, -1.48], "Si7": [1.65, -0.42, 0.81], "Si4": [-1.99, 1.4, 0.44], "O161": [-1.32, 2.08, -0.91], "O175": [-0.66, -2.73, -0.53], "O167": [-0.99, -1.23, -2.66], "Si128": [-0.43, -2.68, -2.13], "O170": [0.46, 2.07, -2.8], "Si120": [-0.3, 3.04, -1.71], "Si8": [3.32, 1.24, 0.65], "Si20": [-1.7, -1.14, 3.06], "Si23": [0.96, 1.64, 3.21], "O186": [1.14, -2.79, -2.43], "Si16": [2.44, -2.41, 1.74], "O185": [3.44, 1.62, -1.01], "Si130": [-1.9, -0.44, -3.78], "Si140": [0.42, 1.47, -4.32], "O159": [1.49, 0.28, -4.55], "O146": [3.72, -2.08, -2.5], "Si116": [2.53, -2.93, -3.23], "Si24": [3.78, -1.1, 3.16], "Si11": [5.12, 0.27, 1.79], "Si129": [4.55, 2.64, -1.65]}, "top, those over 0.1 Å from the start": {"H211": [0.0, 0.0, 0.0], "O209": [0.96, -0.42, -0.81], "H210": [1.32, 0.24, -1.43], "Si7": [1.75, -0.49, 0.76], "O167": [-1.06, -1.29, -2.72]}, "end, those over 0.1 Å from the start": {"H211": [0.35, -0.64, 1.15], "O209": [1.22, -0.47, -1.0], "Si15": [-0.55, 0.35, 1.9], "H210": [1.66, 0.12, -1.62], "Si7": [1.99, -0.59, 0.45], "O167": [-1.05, -1.27, -2.73], "Si8": [3.41, 1.25, 0.57], "Si20": [-1.82, -1.16, 3.15], "O185": [3.56, 1.71, -1.03], "Si129": [4.64, 2.72, -1.71]}}, "other_routes_in_r²SCAN": ["Its top lies 0.30 eV over the given one's, and in it Si7–Si15 also breaks and Si7–O209 doesn't change as named.", "Its top lies 0.14 eV over the given one's, and in it Si7–O209 doesn't change as named."], "run_times": ["r²SCAN relaxation in our DFT code (208 atoms): 37 s on 16 vCPUs (AMD EPYC).", "r²SCAN single point with a search for lower states in our DFT code, 5 runs (207 to 210 atoms): 97 to 250 s each on 16 vCPUs (AMD EPYC, Intel Xeon).", "sketches of the reaction's routes from a model of springs: 3 s on 2 vCPUs (AMD EPYC).", "searches for saddles and their ends with a learned potential, and not DFT (210 atoms): 53 s on one shared H100.", "r²SCAN single point in our DFT code, 6 runs (210 atoms): 50 to 127 s each on 16 vCPUs (AMD EPYC, Intel Xeon).", "r²SCAN relaxation of a reaction's end in our DFT code, 13 runs (207 to 210 atoms): 104 to 404 s each on 16 vCPUs (AMD EPYC, Intel Xeon).", "search of the reaction's routes with the learned potential PET-MAD (210 atoms): 632 s on 16 vCPUs (AMD EPYC).", "r²SCAN elastic band in our DFT code, 3 runs (210 atoms): 1,655 to 4,546 s each on 16 vCPUs (AMD EPYC, Intel Xeon).", "HSE06 relaxation in our DFT code (208 atoms): 221 s on 16 vCPUs (AMD EPYC).", "HSE06 single point with a search for lower states in our DFT code, 4 runs (208 to 210 atoms): 33 to 37 s each on one H100.", "HSE06 relaxation of a reaction's end in our DFT code, 2 runs (210 atoms): 21 to 28 s each on one H100.", "HSE06 elastic band in our DFT code (210 atoms): 193 s on one H100.", "HSE06 relaxation of a reaction's end in our DFT code (207 atoms): 22 s on one H200.", "HSE06 single point with a search for lower states in our DFT code (207 atoms): 30 s on one H200.", "HISS single point with a search for lower states in our DFT code, 3 runs (210 atoms): 44 to 50 s each on one H100.", "HISS single point with a search for lower states in our DFT code, 2 runs (207 to 208 atoms): 44 to 58 s each on one H200.", "RPBE single point with a search for lower states in our DFT code, 5 runs (207 to 210 atoms): 51 to 116 s each on 16 vCPUs (AMD EPYC).", "r²SCAN+rVV10 single point with a search for lower states in our DFT code, 5 runs (207 to 210 atoms): 75 to 323 s each on 16 vCPUs (AMD EPYC, Intel Xeon Platinum 8375C).", "LC-ωPBE single point with a search for lower states in our DFT code, 3 runs (210 atoms): 76 to 91 s each on one H100.", "LC-ωPBE single point with a search for lower states in our DFT code, 2 runs (207 to 208 atoms): 63 s each on one H200.", "r²SCAN displacements of hydrogen in our DFT code, 3 runs (210 atoms): 192 to 242 s each on 16 vCPUs (AMD EPYC)."]}